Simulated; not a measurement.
{"formula": "BeCdSn2P4", "space_group": "I-4", "property": "spin–orbit splittings at the band edges", "method": {"name": "r²SCAN with spin–orbit coupling", "program": "dft", "known_error": "In our tests on 11 semiconductors with no atom heavier than tellurium, r²SCAN's split-off energies were typically 5% under the measured ones (in Carrier and Wei, arXiv:cond-mat/0403409), while its gaps are usually too narrow, and its spin splittings have had only one test against measurement (Sakano et al., arXiv:1205.3005)."}, "notes": ["The bands, and so the gap, were made self-consistent with spin–orbit coupling, with no atom moved.", "Coordinates of k are in the reciprocal axes of the conventional cell.", "The remaining notes are on the crystal's structure and ground state.", "The gap in r²SCAN is typically 20 to 30% too narrow, by our tests."], "structure": {"cell": {"a": 5.638, "c": 11.346}, "sites": [["Be", "2a", 0, 0, 0], ["Cd", "2c", 0, 0.5, 0.25], ["Sn", "2b", 0, 0, 0.5], ["Sn", "2d", 0, 0.5, 0.75], ["P", "8g", 0.2232, 0.2278, 0.8858]], "relaxed_in": "r²SCAN", "starting_structure": "a calculated one from the Open Quantum Materials Database"}, "values": {"r²SCAN_gap_without_the_coupling_eV": 1.17, "r²SCAN_gap_with_the_coupling_eV": 1.14, "valence_top_at": "Γ", "conduction_bottom_at": "zone-boundary point k = (0.5, 0.5, 0)", "valence_spin_splitting_meV": 0, "valence_spin_splitting_coefficient_α_eV_Å": "under 0.05", "conduction_spin_splitting_meV": 0, "conduction_spin_splitting_coefficient_α_eV_Å": 0.06}, "ground_state": {"method": "r²SCAN", "program": "dft", "energy_above_hull_meV_per_atom": 28, "magnetic_order": "none"}, "notes_on_the_results": {"notes": ["Without the coupling, the valence edge at Γ has three levels within 224 meV. With it, the second pair of levels there lies 50 meV lower than the first, and the third 264 meV lower. The closest fit to one threefold level has a split-off energy of 90 meV. That doesn't count as a value, since unrelated levels can fit an energy so far under their spread by chance.", "Without the coupling, the conduction edge isn't a threefold level that lies clear of the other bands, so it gets no split-off energy.", "Spins at the valence edge: the band's two branches lie within 1 meV of each other. Near Γ they have no splitting that is linear in k, or one with a coefficient under 0.05 eV Å.", "Spins at the conduction edge: the band's two branches lie within 1 meV of each other. Near the zone-boundary point k = (0.5, 0.5, 0) they part by 2αk, with a linear coefficient α of 0.06 eV Å along [1 −1 0] and next to nothing across it. The spins keep mostly to one axis, roughly along [1 1 0]. Their component along it makes up 97% of their squared length, with each direction of k weighted by its splitting squared. By the same measure, Rashba's pattern makes up 39%. The points that are equivalent to it, or nearly, have other axes, and over them all the share is 49%."]}, "run_times": {"this_property": ["r²SCAN+SOC single point with band energies (8 atoms, 4×4×4 k-mesh, with a search for the band edges over many further k-points): 36 s on 16 vCPUs (AMD EPYC)."]}}